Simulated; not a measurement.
{"material": "amorphous Hf₀.₉Si₀.₁O₁.₇₁N₀.₁₉ on GaN", "family": "amorphous insulators on GaN and silicon carbide", "design": {"channel": "GaN", "host": "Hf", "guest": "Si", "share": 0.1, "nitrogen": 0.1}, "what": "one periodic stack of amorphous Hf₀.₉Si₀.₁O₁.₇₁N₀.₁₉ and GaN(0001), with two interfaces", "formula": "Ga120Hf33H18N128O71Si4", "method": "Quenched from the melt with the learned potential PET-MAD, and partly relaxed in r²SCAN with the channel's inner planes held. The barriers use this stack's line-up, HSE06 edges for the channel, and dielectric-dependent PBE0 edges for the vibrating glass. The channel is two mirrored halves, whose backs are capped with hydrogen and face each other across a gap.", "check_against_measurements": {"summary": "Barriers for holes were compared with 18 photoemission values from three groups, mostly of simple oxides on GaN. A change of insulator within one group's values was 0.63 eV off, against 1.03 eV for predicting no change, but among the metal oxides alone it was hardly better than predicting no change. Barriers for electrons failed the same check (1.6 eV off, no better than no change), and oxynitrides, the interface's own dipole and the other properties are unchecked.", "properties": {"barrier for holes": {"bar": "missed, with an error in a change of 0.63 eV, where 0.5 was allowed and predicting no change gives 1.03", "least_change_taken_as_resolved": "0.65 eV"}}, "failed": {"barrier for electrons": "an error in a change of 1.63 eV, against a bar of 0.50 and 1.60 for predicting no change"}}, "known_limit": "Against 12 measured cases on GaN and SiC, ten of this method's conduction edges were within about 0.8 eV, as often high as low. MgO's was about 3 eV too low, and that of an oxide of Al and Ti 1.5 eV too high. So a change in the barrier for electrons between insulators was no better than predicting none.", "caveats": ["By our own rule, a cell is partly crystallised if its cations' strongest Bragg peak is over half a perfect crystal's. Glassy ones have 0.15 to 0.4 of it, and some lie between.", "The hybrid's gaps of these glasses can miss those of real films by about 2 eV either way. Silica's is 9.9 eV against a measured 8.9 (Afanas'ev and Stesmans, 2000), and MgO's barriers on GaN are 2.3 eV for holes and 0.1 for electrons, against a measured 1.2 and 2.8 (Supardan and colleagues, 2019)."], "against_photoemission": "This very pair wasn't compared. In the check's HfO₂ on GaN, the barrier for holes is 0.31 eV above the median of 2 series of measurements (whose values span 1.3 eV). Nitrogen moves the valence edge, and this design may miss by another amount.", "quench_ps": 13.8, "partly_crystallised": false, "strongest_bragg_peak_of_the_cations": 0.453, "barriers_ev": {"electrons": 1.625, "holes": 0.687}, "r2scan_gap_at_one_k_point_ev": 2.198, "largest_force_left_ev_angstrom": 0.108, "structure_from_learned_potential": {"lattice_angstrom": [[9.567, 5.524, 0.0], [-9.567, 5.524, 0.0], [0.0, 0.0, 44.215]], "sites_fractional": [["Ga", 0.9952, 0.4964, 0.6297], ["Ga", 0.1614, 0.8272, 0.632], ["Ga", 0.9947, 0.9956, 0.6356], ["Ga", 0.1664, 0.3278, 0.6336], ["Ga", 0.3287, 0.6639, 0.6335], ["Ga", 0.326, 0.1591, 0.6376], ["Ga", 0.4982, 0.4981, 0.635], ["Ga", 0.6644, 0.8284, 0.6356], ["Ga", 0.4971, 0.9965, 0.6332], ["Ga", 0.6546, 0.3228, 0.6339], ["Ga", 0.8264, 0.6557, 0.6363], ["Ga", 0.8326, 0.1695, 0.6358], ["N", 0.1644, 0.6633, 0.6182], ["N", 0.3299, 0.9967, 0.62], ["N", 0.1628, 0.1596, 0.62], ["N", 0.3318, 0.4985, 0.6205], ["N", 0.4983, 0.8292, 0.6202], ["N", 0.4911, 0.3274, 0.6209], ["N", 0.6645, 0.6635, 0.6205], ["N", 0.8288, 0.999, 0.6218], ["N", 0.6646, 0.1628, 0.6198], ["N", 0.8229, 0.4902, 0.6192], ["N", 0.991, 0.8254, 0.6205], ["N", 0.0009, 0.3308, 0.6193], ["Ga", 0.1672, 0.6668, 0.5746], ["Ga", 0.3332, 0.0006, 0.5759], ["Ga", 0.1666, 0.1653, 0.5762], ["Ga", 0.3334, 0.4998, 0.576], ["Ga", 0.5003, 0.8329, 0.5759], ["Ga", 0.4983, 0.3322, 0.5764], ["Ga", 0.6667, 0.6664, 0.5763], ["Ga", 0.8328, 1.0, 0.5768], ["Ga", 0.6672, 0.1666, 0.5757], ["Ga", 0.831, 0.4992, 0.5754], ["Ga", 0.9979, 0.8322, 0.5762], ["Ga", 0.0002, 0.3321, 0.5754], ["N", 0.0, 0.5, 0.5614], ["N", 0.1667, 0.8333, 0.5614], ["N", 0.0, 0.0, 0.5614], ["N", 0.1667, 0.3333, 0.5614], ["N", 0.3333, 0.6667, 0.5614], ["N", 0.3333, 0.1667, 0.5614], ["N", 0.5, 0.5, 0.5614], ["N", 0.6667, 0.8333, 0.5614], ["N", 0.5, 0.0, 0.5614], ["N", 0.6667, 0.3333, 0.5614], ["N", 0.8333, 0.6667, 0.5614], ["N", 0.8333, 0.1667, 0.5614], ["Ga", 0.0, 0.5, 0.5171], ["Ga", 0.1667, 0.8333, 0.5171], ["Ga", 0.0, 0.0, 0.5171], ["Ga", 0.1667, 0.3333, 0.5171], ["Ga", 0.3333, 0.6667, 0.5171], ["Ga", 0.3333, 0.1667, 0.5171], ["Ga", 0.5, 0.5, 0.5171], ["Ga", 0.6667, 0.8333, 0.5171], ["Ga", 0.5, 0.0, 0.5171], ["Ga", 0.6667, 0.3333, 0.5171], ["Ga", 0.8333, 0.6667, 0.5171], ["Ga", 0.8333, 0.1667, 0.5171], ["N", 0.1667, 0.6667, 0.5026], ["N", 0.3333, 1.0, 0.5026], ["N", 0.1667, 0.1667, 0.5026], ["N", 0.3333, 0.5, 0.5026], ["N", 0.5, 0.8333, 0.5026], ["N", 0.5, 0.3333, 0.5026], ["N", 0.6667, 0.6667, 0.5026], ["N", 0.8333, 1.0, 0.5026], ["N", 0.6667, 0.1667, 0.5026], ["N", 0.8333, 0.5, 0.5026], ["N", 0.0, 0.8333, 0.5026], ["N", 1.0, 0.3333, 0.5026], ["Ga", 0.1667, 0.6667, 0.4584], ["Ga", 0.3333, 1.0, 0.4584], ["Ga", 0.1667, 0.1667, 0.4584], ["Ga", 0.3333, 0.5, 0.4584], ["Ga", 0.5, 0.8333, 0.4584], ["Ga", 0.5, 0.3333, 0.4584], ["Ga", 0.6667, 0.6667, 0.4584], ["Ga", 0.8333, 1.0, 0.4584], ["Ga", 0.6667, 0.1667, 0.4584], ["Ga", 0.8333, 0.5, 0.4584], ["Ga", 0.0, 0.8333, 0.4584], ["Ga", 1.0, 0.3333, 0.4584], ["N", 0.0, 0.5, 0.4439], ["N", 0.1667, 0.8333, 0.4439], ["N", 0.0, 0.0, 0.4439], ["N", 0.1667, 0.3333, 0.4439], ["N", 0.3333, 0.6667, 0.4439], ["N", 0.3333, 0.1667, 0.4439], ["N", 0.5, 0.5, 0.4439], ["N", 0.6667, 0.8333, 0.4439], ["N", 0.5, 0.0, 0.4439], ["N", 0.6667, 0.3333, 0.4439], ["N", 0.8333, 0.6667, 0.4439], ["N", 0.8333, 0.1667, 0.4439], ["Ga", 0.0, 0.5, 0.3996], ["Ga", 0.1667, 0.8333, 0.3996], ["Ga", 0.0, 0.0, 0.3996], ["Ga", 0.1667, 0.3333, 0.3996], ["Ga", 0.3333, 0.6667, 0.3996], ["Ga", 0.3333, 0.1667, 0.3996], ["Ga", 0.5, 0.5, 0.3996], ["Ga", 0.6667, 0.8333, 0.3996], ["Ga", 0.5, 0.0, 0.3996], ["Ga", 0.6667, 0.3333, 0.3996], ["Ga", 0.8333, 0.6667, 0.3996], ["Ga", 0.8333, 0.1667, 0.3996], ["N", 0.1667, 0.6667, 0.3851], ["N", 0.3333, 1.0, 0.3851], ["N", 0.1667, 0.1667, 0.3851], ["N", 0.3333, 0.5, 0.3851], ["N", 0.5, 0.8333, 0.3851], ["N", 0.5, 0.3333, 0.3851], ["N", 0.6667, 0.6667, 0.3851], ["N", 0.8333, 1.0, 0.3851], ["N", 0.6667, 0.1667, 0.3851], ["N", 0.8333, 0.5, 0.3851], ["N", 0.0, 0.8333, 0.3851], ["N", 1.0, 0.3333, 0.3851], ["H", 0.3333, 1.0, 0.3621], ["H", 0.1667, 0.1667, 0.3621], ["H", 0.3333, 0.5, 0.3621], ["H", 0.5, 0.8333, 0.3621], ["H", 0.6667, 0.6667, 0.3621], ["H", 0.6667, 0.1667, 0.3621], ["H", 0.8333, 0.5, 0.3621], ["H", 0.0, 0.8333, 0.3621], ["H", 1.0, 0.3333, 0.3621], ["Ga", 0.9996, 0.4975, 0.9992], ["Ga", 0.1683, 0.8327, 0.9981], ["Ga", 0.0055, 0.9985, 0.003], ["Ga", 0.1756, 0.3382, 0.9979], ["Ga", 0.3404, 0.6677, 0.9973], ["Ga", 0.3352, 0.1673, 0.0001], ["Ga", 0.5028, 0.4975, 0.0011], ["Ga", 0.6694, 0.8368, 0.0012], ["Ga", 0.5006, 0.999, 0.0006], ["Ga", 0.6657, 0.3302, 0.0024], ["Ga", 0.8328, 0.6669, 1.0], ["Ga", 0.8356, 0.1663, 0.0044], ["N", 0.1703, 0.6661, 0.0122], ["N", 0.3324, 0.999, 0.0139], ["N", 0.1708, 0.1703, 0.0144], ["N", 0.339, 0.5036, 0.0143], ["N", 0.5005, 0.8322, 0.0152], ["N", 0.4998, 0.3311, 0.0154], ["N", 0.6667, 0.668, 0.0147], ["N", 0.8379, 0.9989, 0.0157], ["N", 0.6664, 0.164, 0.0161], ["N", 0.8341, 0.4997, 0.0141], ["N", 0.0022, 0.8291, 0.0146], ["N", 0.0071, 0.3358, 0.0143], ["Ga", 0.1679, 0.667, 0.0575], ["Ga", 0.3329, 0.9996, 0.0584], ["Ga", 0.168, 0.1684, 0.0587], ["Ga", 0.334, 0.5011, 0.0583], ["Ga", 0.4994, 0.8325, 0.0588], ["Ga", 0.4996, 0.3329, 0.0593], ["Ga", 0.6665, 0.6669, 0.0588], ["Ga", 0.8335, 0.9991, 0.0597], ["Ga", 0.6658, 0.1657, 0.0597], ["Ga", 0.834, 0.5004, 0.0586], ["Ga", 0.0006, 0.832, 0.0588], ["Ga", 0.0025, 0.3349, 0.0587], ["N", 0.0, 0.5, 0.0732], ["N", 0.1667, 0.8333, 0.0732], ["N", 0.0, 0.0, 0.0732], ["N", 0.1667, 0.3333, 0.0732], ["N", 0.3333, 0.6667, 0.0732], ["N", 0.3333, 0.1667, 0.0732], ["N", 0.5, 0.5, 0.0732], ["N", 0.6667, 0.8333, 0.0732], ["N", 0.5, 0.0, 0.0732], ["N", 0.6667, 0.3333, 0.0732], ["N", 0.8333, 0.6667, 0.0732], ["N", 0.8333, 0.1667, 0.0732], ["Ga", 0.0, 0.5, 0.1175], ["Ga", 0.1667, 0.8333, 0.1175], ["Ga", 0.0, 0.0, 0.1175], ["Ga", 0.1667, 0.3333, 0.1175], ["Ga", 0.3333, 0.6667, 0.1175], ["Ga", 0.3333, 0.1667, 0.1175], ["Ga", 0.5, 0.5, 0.1175], ["Ga", 0.6667, 0.8333, 0.1175], ["Ga", 0.5, 0.0, 0.1175], ["Ga", 0.6667, 0.3333, 0.1175], ["Ga", 0.8333, 0.6667, 0.1175], ["Ga", 0.8333, 0.1667, 0.1175], ["N", 0.1667, 0.6667, 0.132], ["N", 0.3333, 1.0, 0.132], ["N", 0.1667, 0.1667, 0.132], ["N", 0.3333, 0.5, 0.132], ["N", 0.5, 0.8333, 0.132], ["N", 0.5, 0.3333, 0.132], ["N", 0.6667, 0.6667, 0.132], ["N", 0.8333, 1.0, 0.132], ["N", 0.6667, 0.1667, 0.132], ["N", 0.8333, 0.5, 0.132], ["N", 0.0, 0.8333, 0.132], ["N", 1.0, 0.3333, 0.132], ["Ga", 0.1667, 0.6667, 0.1762], ["Ga", 0.3333, 1.0, 0.1762], ["Ga", 0.1667, 0.1667, 0.1762], ["Ga", 0.3333, 0.5, 0.1762], ["Ga", 0.5, 0.8333, 0.1762], ["Ga", 0.5, 0.3333, 0.1762], ["Ga", 0.6667, 0.6667, 0.1762], ["Ga", 0.8333, 1.0, 0.1762], ["Ga", 0.6667, 0.1667, 0.1762], ["Ga", 0.8333, 0.5, 0.1762], ["Ga", 0.0, 0.8333, 0.1762], ["Ga", 1.0, 0.3333, 0.1762], ["N", 0.0, 0.5, 0.1907], ["N", 0.1667, 0.8333, 0.1907], ["N", 0.0, 0.0, 0.1907], ["N", 0.1667, 0.3333, 0.1907], ["N", 0.3333, 0.6667, 0.1907], ["N", 0.3333, 0.1667, 0.1907], ["N", 0.5, 0.5, 0.1907], ["N", 0.6667, 0.8333, 0.1907], ["N", 0.5, 0.0, 0.1907], ["N", 0.6667, 0.3333, 0.1907], ["N", 0.8333, 0.6667, 0.1907], ["N", 0.8333, 0.1667, 0.1907], ["Ga", 0.0, 0.5, 0.235], ["Ga", 0.1667, 0.8333, 0.235], ["Ga", 0.0, 0.0, 0.235], ["Ga", 0.1667, 0.3333, 0.235], ["Ga", 0.3333, 0.6667, 0.235], ["Ga", 0.3333, 0.1667, 0.235], ["Ga", 0.5, 0.5, 0.235], ["Ga", 0.6667, 0.8333, 0.235], ["Ga", 0.5, 0.0, 0.235], ["Ga", 0.6667, 0.3333, 0.235], ["Ga", 0.8333, 0.6667, 0.235], ["Ga", 0.8333, 0.1667, 0.235], ["N", 0.1667, 0.6667, 0.2494], ["N", 0.3333, 1.0, 0.2494], ["N", 0.1667, 0.1667, 0.2494], ["N", 0.3333, 0.5, 0.2494], ["N", 0.5, 0.8333, 0.2494], ["N", 0.5, 0.3333, 0.2494], ["N", 0.6667, 0.6667, 0.2494], ["N", 0.8333, 1.0, 0.2494], ["N", 0.6667, 0.1667, 0.2494], ["N", 0.8333, 0.5, 0.2494], ["N", 0.0, 0.8333, 0.2494], ["N", 1.0, 0.3333, 0.2494], ["H", 0.3333, 1.0, 0.2725], ["H", 0.1667, 0.1667, 0.2725], ["H", 0.3333, 0.5, 0.2725], ["H", 0.5, 0.8333, 0.2725], ["H", 0.6667, 0.6667, 0.2725], ["H", 0.6667, 0.1667, 0.2725], ["H", 0.8333, 0.5, 0.2725], ["H", 0.0, 0.8333, 0.2725], ["H", 1.0, 0.3333, 0.2725], ["O", 0.6224, 0.3684, 0.8611], ["O", 0.8392, 0.1688, 0.9629], ["O", 0.5483, 0.7303, 0.7306], ["Hf", 0.3768, 0.5634, 0.7504], ["Hf", 0.4896, 0.4459, 0.861], ["Hf", 0.5012, 0.2631, 0.9268], ["N", 0.5237, 0.8211, 0.8478], ["O", 0.6878, 0.2753, 0.7349], ["Hf", 0.6023, 0.3912, 0.7588], ["O", 0.5194, 0.9694, 0.7326], ["O", 0.6155, 0.1744, 0.9097], ["O", 0.7103, 0.6375, 0.8641], ["Hf", 0.6675, 0.6499, 0.7085], ["Hf", 0.8336, 0.541, 0.8744], ["N", 0.0141, 0.7082, 0.8447], ["O", 0.9495, 0.8396, 0.7911], ["O", 0.634, 0.2925, 0.6769], ["Hf", 0.6793, 0.276, 0.828], ["O", 0.738, 0.1705, 0.7965], ["O", 0.3368, 0.1594, 0.9575], ["O", 0.4376, 0.5888, 0.8793], ["O", 0.1599, 0.8297, 0.9548], ["O", 0.9877, 0.5197, 0.671], ["N", 0.4129, 0.2226, 0.7389], ["Hf", 0.0376, 0.5504, 0.8158], ["O", 0.0856, 0.9081, 0.8895], ["O", 0.0855, 0.1155, 0.9112], ["Hf", 0.4554, 0.9831, 0.8834], ["Hf", 0.0184, 0.2779, 0.7046], ["Hf", 0.8106, 0.425, 0.6986], ["O", 0.496, 0.4962, 0.6775], ["O", 0.0014, 0.9906, 0.677], ["O", 0.5371, 0.5868, 0.8231], ["Si", 0.6677, 0.5826, 0.939], ["N", 0.3659, 0.6862, 0.9523], ["O", 0.175, 0.4961, 0.9086], ["Hf", 0.0173, 0.3757, 0.8775], ["Hf", 0.7378, 0.7281, 0.8157], ["Hf", 0.3578, 0.3378, 0.7036], ["N", 0.5113, 0.4911, 0.7368], ["O", 0.6511, 0.3026, 0.9611], ["O", 0.0185, 0.9991, 0.9612], ["Hf", 0.6392, 0.7821, 0.8812], ["O", 0.8363, 0.7925, 0.7357], ["Hf", 0.1425, 0.9654, 0.6987], ["N", 0.8809, 0.4156, 0.8441], ["O", 0.8092, 0.8923, 0.8474], ["O", 0.4441, 0.8985, 0.7916], ["O", 0.9084, 0.2121, 0.9089], ["O", 0.3582, 0.0793, 0.9048], ["N", 0.3202, 0.1456, 0.6811], ["O", 0.8811, 0.4157, 0.9001], ["O", 0.5076, 0.994, 0.6751], ["Si", 0.2673, 0.137, 0.7609], ["O", 0.966, 0.0969, 0.7953], ["O", 0.8032, 0.6724, 0.9593], ["O", 0.3023, 0.9603, 0.7225], ["Hf", 0.9028, 0.0588, 0.9356], ["O", 0.7704, 0.5344, 0.7301], ["O", 0.8908, 0.4835, 0.7798], ["O", 0.9046, 0.1464, 0.7393], ["O", 0.4895, 0.9719, 0.9594], ["O", 0.7293, 0.5888, 0.7855], ["Si", 0.1323, 0.794, 0.8759], ["O", 0.2311, 0.3884, 0.7291], ["Hf", 0.1313, 0.2563, 0.8138], ["Si", 0.5168, 0.8516, 0.9456], ["Hf", 0.4921, 0.8279, 0.7002], ["Hf", 0.4966, 0.1233, 0.7091], ["O", 0.3065, 0.3828, 0.8403], ["O", 0.019, 0.2147, 0.8554], ["O", 0.3163, 0.6827, 0.676], ["O", 0.1155, 0.0524, 0.7409], ["Hf", 0.8982, 0.9755, 0.7613], ["Hf", 0.8839, 0.3032, 0.7646], ["O", 0.1232, 0.0574, 0.835], ["O", 0.565, 0.3062, 0.7993], ["O", 0.2696, 0.9086, 0.8513], ["O", 0.6682, 0.8776, 0.9598], ["Hf", 0.7969, 0.2886, 0.9341], ["O", 0.7101, 0.8657, 0.7886], ["O", 0.0664, 0.7408, 0.7285], ["O", 0.2578, 0.247, 0.7831], ["O", 0.0467, 0.3737, 0.7945], ["O", 0.5446, 0.8828, 0.9087], ["O", 0.128, 0.734, 0.7872], ["O", 0.1666, 0.5375, 0.8469], ["O", 0.788, 0.6053, 0.6769], ["Hf", 0.3547, 0.4996, 0.9272], ["O", 0.8618, 0.2219, 0.6763], ["O", 0.2654, 0.0082, 0.7809], ["O", 0.6426, 0.8016, 0.6779], ["O", 0.6911, 0.4805, 0.9159], ["O", 0.5216, 0.4756, 0.9587], ["Hf", 0.1362, 0.6464, 0.7004], ["O", 0.0205, 0.6634, 0.9005], ["Hf", 0.3119, 0.8582, 0.7588], ["Hf", 0.6145, 0.9603, 0.8126], ["Hf", 0.9168, 0.6776, 0.7613], ["O", 0.2661, 0.7996, 0.8975], ["O", 0.4104, 0.3623, 0.9038], ["Hf", 0.9922, 0.0241, 0.8699], ["O", 0.1474, 0.8103, 0.6739], ["O", 0.8208, 0.9226, 0.903], ["O", 0.2965, 0.6935, 0.7329], ["O", 0.2275, 0.3716, 0.9579], ["O", 0.9904, 0.4923, 0.9569], ["O", 0.5987, 0.6624, 0.9215], ["O", 0.3288, 0.5932, 0.7911], ["Hf", 0.1372, 0.8969, 0.8173], ["Hf", 0.1521, 0.6495, 0.9323], ["N", 0.9864, 0.4279, 0.7237], ["Hf", 0.3742, 0.6181, 0.8352], ["Hf", 0.1755, 0.0071, 0.9309], ["O", 0.5774, 0.0854, 0.8466], ["O", 0.1796, 0.3197, 0.6755]]}, "structure_after_r2scan": {"lattice_angstrom": [[9.567, 5.524, 0.0], [-9.567, 5.524, 0.0], [0.0, 0.0, 44.215]], "sites_fractional": [["Ga", 0.9972, 0.4995, 0.6301], ["Ga", 0.164, 0.8303, 0.6321], ["Ga", 0.9972, 0.9971, 0.6355], ["Ga", 0.1677, 0.3296, 0.6338], ["Ga", 0.3303, 0.6663, 0.6339], ["Ga", 0.3281, 0.1619, 0.6381], ["Ga", 0.5002, 0.5001, 0.6351], ["Ga", 0.6655, 0.8308, 0.6356], ["Ga", 0.4987, 0.9993, 0.6331], ["Ga", 0.6575, 0.3252, 0.634], ["Ga", 0.8282, 0.6587, 0.6361], ["Ga", 0.8356, 0.1709, 0.6356], ["N", 0.1665, 0.6658, 0.6183], ["N", 0.3319, 0.9997, 0.62], ["N", 0.1646, 0.162, 0.62], ["N", 0.3335, 0.5007, 0.6206], ["N", 0.4993, 0.8315, 0.6202], ["N", 0.4938, 0.3297, 0.6209], ["N", 0.6659, 0.6657, 0.6205], ["N", 0.8309, 0.0001, 0.6217], ["N", 0.6672, 0.165, 0.6198], ["N", 0.8248, 0.4927, 0.6193], ["N", 0.9933, 0.8271, 0.6204], ["N", 0.0031, 0.334, 0.6193], ["Ga", 0.1675, 0.6671, 0.5748], ["Ga", 0.3334, 0.0011, 0.576], ["Ga", 0.1669, 0.1656, 0.5763], ["Ga", 0.3335, 0.5001, 0.5762], ["Ga", 0.5004, 0.8331, 0.576], ["Ga", 0.4984, 0.3324, 0.5765], ["Ga", 0.6668, 0.6667, 0.5764], ["Ga", 0.8331, 0.0001, 0.5768], ["Ga", 0.6674, 0.1668, 0.5759], ["Ga", 0.8311, 0.4994, 0.5755], ["Ga", 0.9982, 0.8323, 0.5762], ["Ga", 0.0006, 0.3326, 0.5755], ["N", 0.0, 0.5, 0.5614], ["N", 0.1667, 0.8333, 0.5614], ["N", 0.0, 0.0, 0.5614], ["N", 0.1667, 0.3333, 0.5614], ["N", 0.3333, 0.6667, 0.5614], ["N", 0.3333, 0.1667, 0.5614], ["N", 0.5, 0.5, 0.5614], ["N", 0.6667, 0.8333, 0.5614], ["N", 0.5, 0.0, 0.5614], ["N", 0.6667, 0.3333, 0.5614], ["N", 0.8333, 0.6667, 0.5614], ["N", 0.8333, 0.1667, 0.5614], ["Ga", 0.0, 0.5, 0.5171], ["Ga", 0.1667, 0.8333, 0.5171], ["Ga", 0.0, 0.0, 0.5171], ["Ga", 0.1667, 0.3333, 0.5171], ["Ga", 0.3333, 0.6667, 0.5171], ["Ga", 0.3333, 0.1667, 0.5171], ["Ga", 0.5, 0.5, 0.5171], ["Ga", 0.6667, 0.8333, 0.5171], ["Ga", 0.5, 0.0, 0.5171], ["Ga", 0.6667, 0.3333, 0.5171], ["Ga", 0.8333, 0.6667, 0.5171], ["Ga", 0.8333, 0.1667, 0.5171], ["N", 0.1667, 0.6667, 0.5026], ["N", 0.3333, 1.0, 0.5026], ["N", 0.1667, 0.1667, 0.5026], ["N", 0.3333, 0.5, 0.5026], ["N", 0.5, 0.8333, 0.5026], ["N", 0.5, 0.3333, 0.5026], ["N", 0.6667, 0.6667, 0.5026], ["N", 0.8333, 1.0, 0.5026], ["N", 0.6667, 0.1667, 0.5026], ["N", 0.8333, 0.5, 0.5026], ["N", 0.0, 0.8333, 0.5026], ["N", 1.0, 0.3333, 0.5026], ["Ga", 0.1667, 0.6667, 0.4584], ["Ga", 0.3333, 1.0, 0.4584], ["Ga", 0.1667, 0.1667, 0.4584], ["Ga", 0.3333, 0.5, 0.4584], ["Ga", 0.5, 0.8333, 0.4584], ["Ga", 0.5, 0.3333, 0.4584], ["Ga", 0.6667, 0.6667, 0.4584], ["Ga", 0.8333, 1.0, 0.4584], ["Ga", 0.6667, 0.1667, 0.4584], ["Ga", 0.8333, 0.5, 0.4584], ["Ga", 0.0, 0.8333, 0.4584], ["Ga", 1.0, 0.3333, 0.4584], ["N", 0.0, 0.5, 0.4439], ["N", 0.1667, 0.8333, 0.4439], ["N", 0.0, 0.0, 0.4439], ["N", 0.1667, 0.3333, 0.4439], ["N", 0.3333, 0.6667, 0.4439], ["N", 0.3333, 0.1667, 0.4439], ["N", 0.5, 0.5, 0.4439], ["N", 0.6667, 0.8333, 0.4439], ["N", 0.5, 0.0, 0.4439], ["N", 0.6667, 0.3333, 0.4439], ["N", 0.8333, 0.6667, 0.4439], ["N", 0.8333, 0.1667, 0.4439], ["Ga", 0.0, 0.5, 0.3996], ["Ga", 0.1667, 0.8333, 0.3996], ["Ga", 0.0, 0.0, 0.3996], ["Ga", 0.1667, 0.3333, 0.3996], ["Ga", 0.3333, 0.6667, 0.3996], ["Ga", 0.3333, 0.1667, 0.3996], ["Ga", 0.5, 0.5, 0.3996], ["Ga", 0.6667, 0.8333, 0.3996], ["Ga", 0.5, 0.0, 0.3996], ["Ga", 0.6667, 0.3333, 0.3996], ["Ga", 0.8333, 0.6667, 0.3996], ["Ga", 0.8333, 0.1667, 0.3996], ["N", 0.1667, 0.6667, 0.3851], ["N", 0.3333, 1.0, 0.3851], ["N", 0.1667, 0.1667, 0.3851], ["N", 0.3333, 0.5, 0.3851], ["N", 0.5, 0.8333, 0.3851], ["N", 0.5, 0.3333, 0.3851], ["N", 0.6667, 0.6667, 0.3851], ["N", 0.8333, 1.0, 0.3851], ["N", 0.6667, 0.1667, 0.3851], ["N", 0.8333, 0.5, 0.3851], ["N", 0.0, 0.8333, 0.3851], ["N", 1.0, 0.3333, 0.3851], ["H", 0.3333, 1.0, 0.3621], ["H", 0.1667, 0.1667, 0.3621], ["H", 0.3333, 0.5, 0.3621], ["H", 0.5, 0.8333, 0.3621], ["H", 0.6667, 0.6667, 0.3621], ["H", 0.6667, 0.1667, 0.3621], ["H", 0.8333, 0.5, 0.3621], ["H", 0.0, 0.8333, 0.3621], ["H", 1.0, 0.3333, 0.3621], ["Ga", 0.9999, 0.5005, 0.999], ["Ga", 0.1684, 0.8358, 0.9979], ["Ga", 0.0054, 0.0013, 0.0025], ["Ga", 0.1757, 0.3411, 0.9976], ["Ga", 0.3404, 0.6707, 0.9971], ["Ga", 0.3353, 0.17, 0.9997], ["Ga", 0.5029, 0.5004, 0.0009], ["Ga", 0.6691, 0.8394, 0.0012], ["Ga", 0.5003, 0.0016, 0.0009], ["Ga", 0.6657, 0.3327, 0.0018], ["Ga", 0.8324, 0.6695, 0.9997], ["Ga", 0.8356, 0.169, 0.0039], ["N", 0.1704, 0.6691, 0.0122], ["N", 0.3322, 0.0017, 0.014], ["N", 0.171, 0.1729, 0.0143], ["N", 0.3392, 0.5061, 0.0141], ["N", 0.5003, 0.8347, 0.0154], ["N", 0.5, 0.3336, 0.0152], ["N", 0.6667, 0.6704, 0.0148], ["N", 0.8382, 0.0018, 0.0156], ["N", 0.6669, 0.1669, 0.0159], ["N", 0.8339, 0.5022, 0.014], ["N", 0.002, 0.8318, 0.0144], ["N", 0.0071, 0.3383, 0.0142], ["Ga", 0.168, 0.6674, 0.0574], ["Ga", 0.3327, 0.9999, 0.0583], ["Ga", 0.168, 0.1688, 0.0585], ["Ga", 0.334, 0.5014, 0.0582], ["Ga", 0.4992, 0.8326, 0.0588], ["Ga", 0.4995, 0.3331, 0.0591], ["Ga", 0.6665, 0.6671, 0.0587], ["Ga", 0.8337, 0.9995, 0.0595], ["Ga", 0.6659, 0.1662, 0.0595], ["Ga", 0.8339, 0.5006, 0.0584], ["Ga", 0.0005, 0.8324, 0.0586], ["Ga", 0.0026, 0.3351, 0.0584], ["N", 0.0, 0.5, 0.0732], ["N", 0.1667, 0.8333, 0.0732], ["N", 0.0, 0.0, 0.0732], ["N", 0.1667, 0.3333, 0.0732], ["N", 0.3333, 0.6667, 0.0732], ["N", 0.3333, 0.1667, 0.0732], ["N", 0.5, 0.5, 0.0732], ["N", 0.6667, 0.8333, 0.0732], ["N", 0.5, 0.0, 0.0732], ["N", 0.6667, 0.3333, 0.0732], ["N", 0.8333, 0.6667, 0.0732], ["N", 0.8333, 0.1667, 0.0732], ["Ga", 0.0, 0.5, 0.1175], ["Ga", 0.1667, 0.8333, 0.1175], ["Ga", 0.0, 0.0, 0.1175], ["Ga", 0.1667, 0.3333, 0.1175], ["Ga", 0.3333, 0.6667, 0.1175], ["Ga", 0.3333, 0.1667, 0.1175], ["Ga", 0.5, 0.5, 0.1175], ["Ga", 0.6667, 0.8333, 0.1175], ["Ga", 0.5, 0.0, 0.1175], ["Ga", 0.6667, 0.3333, 0.1175], ["Ga", 0.8333, 0.6667, 0.1175], ["Ga", 0.8333, 0.1667, 0.1175], ["N", 0.1667, 0.6667, 0.132], ["N", 0.3333, 1.0, 0.132], ["N", 0.1667, 0.1667, 0.132], ["N", 0.3333, 0.5, 0.132], ["N", 0.5, 0.8333, 0.132], ["N", 0.5, 0.3333, 0.132], ["N", 0.6667, 0.6667, 0.132], ["N", 0.8333, 1.0, 0.132], ["N", 0.6667, 0.1667, 0.132], ["N", 0.8333, 0.5, 0.132], ["N", 0.0, 0.8333, 0.132], ["N", 1.0, 0.3333, 0.132], ["Ga", 0.1667, 0.6667, 0.1762], ["Ga", 0.3333, 1.0, 0.1762], ["Ga", 0.1667, 0.1667, 0.1762], ["Ga", 0.3333, 0.5, 0.1762], ["Ga", 0.5, 0.8333, 0.1762], ["Ga", 0.5, 0.3333, 0.1762], ["Ga", 0.6667, 0.6667, 0.1762], ["Ga", 0.8333, 1.0, 0.1762], ["Ga", 0.6667, 0.1667, 0.1762], ["Ga", 0.8333, 0.5, 0.1762], ["Ga", 0.0, 0.8333, 0.1762], ["Ga", 1.0, 0.3333, 0.1762], ["N", 0.0, 0.5, 0.1907], ["N", 0.1667, 0.8333, 0.1907], ["N", 0.0, 0.0, 0.1907], ["N", 0.1667, 0.3333, 0.1907], ["N", 0.3333, 0.6667, 0.1907], ["N", 0.3333, 0.1667, 0.1907], ["N", 0.5, 0.5, 0.1907], ["N", 0.6667, 0.8333, 0.1907], ["N", 0.5, 0.0, 0.1907], ["N", 0.6667, 0.3333, 0.1907], ["N", 0.8333, 0.6667, 0.1907], ["N", 0.8333, 0.1667, 0.1907], ["Ga", 0.0, 0.5, 0.235], ["Ga", 0.1667, 0.8333, 0.235], ["Ga", 0.0, 0.0, 0.235], ["Ga", 0.1667, 0.3333, 0.235], ["Ga", 0.3333, 0.6667, 0.235], ["Ga", 0.3333, 0.1667, 0.235], ["Ga", 0.5, 0.5, 0.235], ["Ga", 0.6667, 0.8333, 0.235], ["Ga", 0.5, 0.0, 0.235], ["Ga", 0.6667, 0.3333, 0.235], ["Ga", 0.8333, 0.6667, 0.235], ["Ga", 0.8333, 0.1667, 0.235], ["N", 0.1667, 0.6667, 0.2494], ["N", 0.3333, 1.0, 0.2494], ["N", 0.1667, 0.1667, 0.2494], ["N", 0.3333, 0.5, 0.2494], ["N", 0.5, 0.8333, 0.2494], ["N", 0.5, 0.3333, 0.2494], ["N", 0.6667, 0.6667, 0.2494], ["N", 0.8333, 1.0, 0.2494], ["N", 0.6667, 0.1667, 0.2494], ["N", 0.8333, 0.5, 0.2494], ["N", 0.0, 0.8333, 0.2494], ["N", 1.0, 0.3333, 0.2494], ["H", 0.3333, 1.0, 0.2725], ["H", 0.1667, 0.1667, 0.2725], ["H", 0.3333, 0.5, 0.2725], ["H", 0.5, 0.8333, 0.2725], ["H", 0.6667, 0.6667, 0.2725], ["H", 0.6667, 0.1667, 0.2725], ["H", 0.8333, 0.5, 0.2725], ["H", 0.0, 0.8333, 0.2725], ["H", 1.0, 0.3333, 0.2725], ["O", 0.6262, 0.3846, 0.8603], ["O", 0.8412, 0.1755, 0.9624], ["O", 0.55, 0.7405, 0.7309], ["Hf", 0.3783, 0.5751, 0.7509], ["Hf", 0.4925, 0.4607, 0.861], ["Hf", 0.5006, 0.269, 0.9261], ["N", 0.5144, 0.8395, 0.8506], ["O", 0.6929, 0.2905, 0.7355], ["Hf", 0.6033, 0.402, 0.7591], ["O", 0.5286, 0.9837, 0.7325], ["O", 0.6165, 0.1829, 0.9089], ["O", 0.7197, 0.6568, 0.864], ["Hf", 0.6684, 0.6603, 0.7092], ["Hf", 0.8355, 0.5519, 0.8743], ["N", 0.0159, 0.7202, 0.8441], ["O", 0.9553, 0.853, 0.791], ["O", 0.6432, 0.3008, 0.6769], ["Hf", 0.6813, 0.2879, 0.8279], ["O", 0.7434, 0.1833, 0.7971], ["O", 0.3373, 0.1659, 0.9573], ["O", 0.4382, 0.601, 0.8793], ["O", 0.161, 0.8362, 0.9548], ["O", 0.9917, 0.5298, 0.6709], ["N", 0.4166, 0.2324, 0.7387], ["Hf", 0.0408, 0.5614, 0.8149], ["O", 0.0855, 0.9175, 0.8891], ["O", 0.0875, 0.1253, 0.9106], ["Hf", 0.4574, 0.9858, 0.882], ["Hf", 0.0232, 0.2896, 0.7051], ["Hf", 0.8139, 0.4434, 0.6987], ["O", 0.499, 0.4999, 0.6774], ["O", 0.0065, 0.9893, 0.6766], ["O", 0.5452, 0.6156, 0.8245], ["Si", 0.6666, 0.5898, 0.9388], ["N", 0.3659, 0.6922, 0.9524], ["O", 0.1756, 0.5043, 0.9082], ["Hf", 0.0171, 0.3864, 0.8769], ["Hf", 0.7474, 0.742, 0.8161], ["Hf", 0.3586, 0.3463, 0.7038], ["N", 0.5113, 0.5013, 0.737], ["O", 0.6516, 0.3088, 0.9605], ["O", 0.0201, 0.0061, 0.9608], ["Hf", 0.6383, 0.794, 0.8815], ["O", 0.8377, 0.805, 0.736], ["Hf", 0.1459, 0.9682, 0.6997], ["N", 0.8841, 0.4282, 0.8439], ["O", 0.7987, 0.9156, 0.8467], ["O", 0.4665, 0.9152, 0.7923], ["O", 0.906, 0.2171, 0.9076], ["O", 0.3585, 0.0862, 0.9045], ["N", 0.3251, 0.1519, 0.6815], ["O", 0.8831, 0.4259, 0.9004], ["O", 0.5084, 0.0009, 0.6748], ["Si", 0.2733, 0.1475, 0.7611], ["O", 0.9697, 0.1098, 0.7957], ["O", 0.8024, 0.6781, 0.9592], ["O", 0.3076, 0.9664, 0.7236], ["Hf", 0.9063, 0.0675, 0.935], ["O", 0.769, 0.5474, 0.7306], ["O", 0.8931, 0.4966, 0.7794], ["O", 0.9096, 0.1601, 0.7398], ["O", 0.4899, 0.9781, 0.9599], ["O", 0.7322, 0.602, 0.786], ["Si", 0.1326, 0.8041, 0.8754], ["O", 0.2335, 0.4029, 0.7289], ["Hf", 0.135, 0.2712, 0.8132], ["Si", 0.5165, 0.8574, 0.9462], ["Hf", 0.4942, 0.8374, 0.7003], ["Hf", 0.5015, 0.1334, 0.7091], ["O", 0.3146, 0.3965, 0.8391], ["O", 0.0248, 0.2284, 0.855], ["O", 0.3194, 0.6879, 0.6762], ["O", 0.1209, 0.0607, 0.7414], ["Hf", 0.9019, 0.9881, 0.7616], ["Hf", 0.8819, 0.3143, 0.7641], ["O", 0.122, 0.0655, 0.835], ["O", 0.5653, 0.317, 0.7994], ["O", 0.2721, 0.9198, 0.8512], ["O", 0.6667, 0.8813, 0.9603], ["Hf", 0.796, 0.2931, 0.9332], ["O", 0.7174, 0.8773, 0.7888], ["O", 0.0587, 0.7491, 0.7264], ["O", 0.2598, 0.2573, 0.7828], ["O", 0.0475, 0.3855, 0.7939], ["O", 0.546, 0.8911, 0.9096], ["O", 0.1352, 0.7478, 0.7866], ["O", 0.1668, 0.5456, 0.8467], ["O", 0.7908, 0.6129, 0.677], ["Hf", 0.353, 0.506, 0.9269], ["O", 0.8709, 0.2192, 0.6758], ["O", 0.2771, 0.0231, 0.7817], ["O", 0.6418, 0.8071, 0.6777], ["O", 0.6892, 0.4882, 0.9155], ["O", 0.521, 0.4829, 0.9587], ["Hf", 0.1401, 0.6561, 0.7011], ["O", 0.0202, 0.6735, 0.9004], ["Hf", 0.3294, 0.8757, 0.7606], ["Hf", 0.6331, 0.9765, 0.8154], ["Hf", 0.9195, 0.6906, 0.7609], ["O", 0.2648, 0.8062, 0.897], ["O", 0.4108, 0.3719, 0.9033], ["Hf", 0.9919, 0.037, 0.8694], ["O", 0.1584, 0.8207, 0.6737], ["O", 0.8235, 0.9294, 0.9029], ["O", 0.3012, 0.708, 0.7335], ["O", 0.2251, 0.3773, 0.9575], ["O", 0.992, 0.4997, 0.9569], ["O", 0.5988, 0.6703, 0.9213], ["O", 0.3291, 0.6066, 0.7916], ["Hf", 0.1418, 0.9098, 0.8169], ["Hf", 0.1493, 0.6564, 0.9318], ["N", 0.9882, 0.4404, 0.7232], ["Hf", 0.3758, 0.6362, 0.8359], ["Hf", 0.1765, 0.0141, 0.9301], ["O", 0.5866, 0.1017, 0.8473], ["O", 0.1831, 0.3246, 0.6756]]}, "definitions": "The barrier for holes is the channel's valence edge less the insulator's, and that for electrons is the insulator's conduction edge less the channel's. By our own rule, the glass's valence edge passes over one filled level for every 20 anions, which in oxides usually puts it 0.2 to 0.7 eV under the highest, and with nitrogen can put it further. Its conduction edge passes over up to as many empty levels that are spread over fewer than ten atoms.", "run_times": ["r²SCAN and HSE06 on the channel's crystal (4 atoms): 11 s on 16 vCPUs (Intel Xeon).", "melt, quench and vibrations of the glass with PET-MAD, 6 runs (102 atoms): 1,376 to 2,090 s each on 4 vCPUs (AMD EPYC).", "r²SCAN relaxation of the glass in the DFT code, 6 runs (102 atoms): 232 to 1,057 s each on 16 vCPUs (Intel Xeon).", "levels of the glass in the DFT code, once with HSE06 and twice with dielectric-dependent PBE0, 6 runs (102 atoms): 679 to 947 s each on 16 vCPUs (Intel Xeon).", "melt and quench of the insulator on the channel with PET-MAD, 10 runs (284 atoms): 782 to 2,667 s each on 16 vCPUs (AMD EPYC, Intel Xeon).", "r²SCAN relaxation of the stack in the DFT code, 10 runs (374 atoms): 452 to 1,276 s each on 16 vCPUs (Intel Xeon)."]}